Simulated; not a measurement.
{"formula": "Ba4Sb6O19", "space_group": "I23", "property": "point defect", "of": {"defect": "W on Sb's site"}, "method": {"name": "DD-RSH-CAM supercell at one k-point, with the atoms held where r²SCAN left them after a search in PBEsol, and corrected for its size", "program": "VASP 6.6.1, with our DFT code for the band gap and the permittivities, and pydefect 0.10.1 for the correction", "known_error": "Seventeen donors' levels were 0.19 eV from measured ones on average, but the six deeper than 0.1 eV were 0.4 off and the worst 1.7."}, "notes": ["Where W has a partly filled d or f shell, its levels are less sure, since its structures and spins are r²SCAN's, and a hybrid too can misplace such a shell.", "Only the nearest neighbours are listed, so longer bonds may be left out.", "In our tests on nine oxides of Zn, Cd or main-group metals, DD-RSH-CAM's gap was always wider than the measured one, by 0.7 eV on average. So this gap may be too wide, and levels may lie nearer one edge or both than is given.", "The remaining notes are on the crystal's structure and ground state.", "The gap in r²SCAN is typically 20 to 30% too narrow, by our tests."], "caution": "Some of these results are doubtful; see the notes after them.", "values": {"host_band_gap_eV": 4.28, "stable_charges": [1, 0], "further_charges_may_be_stable": true, "transition_levels": [{"charges": "+1/0", "above_valence_band_eV": 2.67, "below_conduction_band_eV": 1.6}]}, "structure": {"cell": {"a": 9.558}, "sites": [["Ba", "8c", 0.1518, 0.1518, 0.1518], ["Sb", "12e", 0.1596, 0.5, 0], ["O", "2a", 0, 0, 0], ["O", "12d", 0.363, 0, 0], ["O", "24f", 0.0179, 0.2907, 0.6575]], "relaxed_in": "r²SCAN", "starting_structure": "a calculated one from the Alexandria database"}, "ground_state": {"method": "r²SCAN", "program": "our DFT code", "energy_above_hull_meV_per_atom": 0, "magnetic_order": "none"}, "notes_on_the_results": {"notes": ["Charges from +1 to −1 were calculated, in a supercell of 58 atoms whose images lie 9.6 Å apart. There, at one k-point, VASP relaxed nine defect structures with PBEsol, and then, with r²SCAN, the best at each charge that the defect held. A relaxation stops, often at its first step in the second functional, once it is predicted to gain under 4 meV more in the first or 8 meV in the second, and that gain is counted. One that runs out of steps may have up to 50 meV left. The size correction (after Kumagai and Oba) uses a static permittivity of 10.2.", "VASP then ran DD-RSH-CAM on three of the defect's structures and on the perfect cell, with the atoms held. Those are the states that were stable in r²SCAN or might become so, and the hybrid hasn't tested any other charge. The valence-band top is the perfect cell's highest level, moved by r²SCAN's step from its k-point to the true top, and the gap of 4.3 eV is DD-RSH-CAM's by our DFT code. These values leave out spin–orbit coupling, which narrows the ground state's gap by 0.02 eV. DD-RSH-CAM's share of exact exchange falls from 100% at short range to 28% at long range, which is the inverse of the crystal's electronic permittivity, and is half way between at 0.3 Å.", "As the Fermi level rises through the gap, the defect's charge goes from +1 to 0. (+1/0) lies 2.67 eV above the valence-band top and 1.60 eV below the conduction-band bottom. No negative state was found to be stable in the gap (but no starting structure put a second electron into the first one's distortion).", "Counting from the valence-band top, the study from r²SCAN's energies, in HSE06's gap of 2.8 eV, has (+1/0) at 1.74 eV. That puts (+1/0) 1.03 eV below HSE06's conduction-band bottom. Not all of that study's levels are settled.", "At a charge of +1, it has 6 O at 1.87 to 1.97 Å, where Sb had 6 O at 1.97 to 2.01 Å. At a charge of 0, with one unpaired electron and 79% of the atoms' spin on one W, it has 6 O at 1.95 to 1.99 Å, where Sb had 6 O at 1.97 to 2.01 Å.", "At a charge of 0, DD-RSH-CAM leaves a force of 0.8 eV/Å, net of any in the perfect cell, on an atom, so that state might gain up to some tenths of an eV by relaxing. The study in r²SCAN traps an electron 1.03 eV from the conduction-band bottom, at a charge of 0. Methods can differ by half an eV or more on such a carrier, even on one structure."]}, "run_times": {"this_property": ["Our DFT code, r²SCAN DFPT permittivity and Born charges with their ground state (29 atoms, 32 k-points, 32-point k-mesh for the field's response in a reduced basis): 3.5 min on 16 vCPUs (Intel Xeon).", "Our DFT code, RPA@r²SCAN dielectric matrix at one q-point with its ground state (29 atoms, 1 k-point, 1,821 empty bands, 150 eV screening cutoff): 56 s on 16 vCPUs (Intel Xeon).", "Our DFT code, DD-RSH-CAM single point (29 atoms, 3×3×3 k-mesh): 71 s on 16 vCPUs (Intel Xeon).", "Our DFT code, HSE06 single point (29 atoms, 3×3×3 k-mesh): 60 s on 16 vCPUs (Intel Xeon).", "Our DFT code, r²SCAN single point with band energies (29 atoms, 4×4×4 k-mesh, bands at 4 k-points): 27 s on 4 vCPUs (Intel Xeon).", "Our DFT code, r²SCAN DFPT Γ-point phonons, permittivity and Born charges with their ground state (29 atoms, 32 k-points, 32-point k-mesh for the field's response in a reduced basis): 14 min on 16 vCPUs (Intel Xeon).", "pydefect, finite-size charge corrections, 16 runs: 2 to 5 s each on 4 vCPUs (AMD EPYC), summing to 50 s.", "Its runs, timed or not, include those on the perfect crystal, and the semilocal search for the defect's structures."]}}